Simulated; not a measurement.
{"material": "VSi₂ on InP(001)", "family": "semiconductors under one contact", "design": {"semiconductor": "InP", "face": "(001)", "contact": "VSi2"}, "name": "VSi₂ on InP(001)", "semiconductor": "InP", "semiconductor_face": "(001)", "contact": "VSi2", "contact_structure": "CrSi₂ type", "contact_space_group": "P6_222", "spin": "none, so any magnetic order is left out", "terminating_element": null, "segregated_element": null, "method": "Periodic cells of alternating semiconductor and contact, each with two interfaces and its own orientation of the contact, which takes the strain. The learned potential PET-MAD chose each cell's endings and arrangement. Our DFT code then relaxed all but the semiconductor's middle in r²SCAN (PAW, 480 eV). A barrier joins r²SCAN's Fermi level to the bulk's HSE06 band edges through the electrostatic potential in that middle, with spin–orbit coupling in the valence edge. It and the interface energy are means of the cell's two interfaces. The interface energy is against the bulk semiconductor and the strained contact, whose strain energy is the learned potential's, at the chemical potentials given, which are in the middle of any range that is left free, and against the pure element for any added atoms. That with no reservoir has each cell at the potentials that favour it least, of those that the two crystals allow. A relaxation has settled once its forces are under 0.12 eV/Å and the next step promises under 0.03 eV, or once they are under 0.35 eV/Å and two steps have gained under 0.03 eV.", "check_against_measurements": {"summary": "The calculated electron barriers were compared with 84 published values, for cleanly laid metals and a few silicides on 16 semiconductors, and their difference between two semiconductors under one contact was 0.42 eV off (root mean square), or 0.38 eV without two partly finished cases. Diamond, SiC, GaN and ZnO were then set aside, as their barriers had been 0.6 to 1.2 eV off in separate checks of changing the contact, and on the other eleven it was 0.30 eV off, against 0.58 eV for predicting none, with barriers that were 0.16 eV too low on average, and nearly 0.4 eV on ZnS, ZnTe and CdTe. The difference between two contacts on one III–V crystal was worse than predicting none, and so was that between two nitrides or other such compounds on Si or Ge. On Ge, counting a later comparison, six of the seven contacts that were calculated under 0.35 eV measure 0.49 to 0.60. The ordered alloys, InAs, GaSb, AlSb, AlP, BP, BAs, BeTe, CdSe, the polar faces of CdS, compound contacts on any of these but Si and Ge, hole barriers, interface energies and the effect of changing the face are unchecked.", "properties": {"electron barrier": {"bar": "missed, with an error in a change of 0.42 eV, against a bar of 0.40 and 1.50 for predicting no change, once two partly finished cases are counted", "least_change_taken_as_resolved": "0.45 eV"}}, "failed": {"a barrier's change between two contacts on one III–V crystal": "an error in a change of 0.22 eV, against a bar of 0.40 and 0.17 for predicting no change", "a barrier's change between two nitrides or other such compounds on Si or Ge": "an error in a change of 0.36 eV, against a bar of 0.40 and 0.26 for predicting no change"}}, "notes": ["every interface is clean and at 0 K; the search lets the outer 3 to 4 Å of each crystal mix, which for a reactive metal can take up most or all of the contact, as that may be only 11 Å thick", "the search is short and can miss the lowest arrangement, and the barriers have no image lowering or band bending", "the k-mesh is shifted to leave out the zone's centre, so states at a band's very edge aren't sampled; a negative barrier means that the Fermi level lies in the band, and its size is rough", "VASP supplied the band edges' small steps from the k-mesh to the true extrema, and the spin–orbit shift"], "caution": "Some of these results are doubtful; see the notes after them.", "electron_barrier_eV": 0.31, "hole_barrier_eV": 1.03, "hse06_band_gap_eV": 1.34, "interface_energy_J_per_m2": 1.52, "interface_energy_with_no_reservoir_J_per_m2": 1.98, "values_are": "means over the cells", "cells_without_a_result": 0, "barrier_standard_error_eV": 0.1, "barrier_standard_error_is": "from the 0.14 eV by which such a contact's cells usually scatter", "chemical_potentials_against_the_elements_eV": {"In": -0.38, "P": -0.38, "V": -0.7, "Si": -0.35}, "cells": [{"contact_face": "(10-10)", "contact_strains_percent": [-2.3, -6.7], "area_angstrom2": 104.6, "formula": "In48P57Si80V44", "electron_barrier_eV": 0.29, "hole_barrier_eV": 1.05, "interface_energy_J_per_m2": 1.46, "k_mesh": [4, 2, 1], "largest_force_eV_per_angstrom": 0.156, "relaxation_settled": true, "thickest_mixed_layer_angstrom": 0.0, "contact_atoms": 124, "contact_atoms_over_3.6_angstrom_from_the_semiconductors": 77, "structure_from_the_learned_potential": {"lattice_angstrom": [[4.174, 4.174, 0.0], [-12.523, 12.523, 0.0], [-4.024, 1.923, 39.552]], "species": ["V", "V", "V", "V", "Si", "Si", "Si", "Si", "Si", "Si", "Si", "Si", "Si", "Si", "Si", "Si", "V", "V", "V", "V", "V", "V", "V", "V", "Si", "Si", "Si", "Si", "P", "P", "P", "P", "P", "P", "P", "P", "In", "In", "In", "In", "In", "In", "P", "P", "P", "P", "P", "P", "In", "In", "In", "In", "In", "In", "P", "P", "P", "P", "P", "P", "In", "In", "In", "In", "In", "In", "P", "P", "P", "P", "P", "P", "In", "In", "In", "In", "In", "In", "P", "P", "P", "P", "P", "P", "In", "In", "In", "In", "In", "In", "P", "P", "P", "P", "P", "P", "In", "In", "In", "In", "In", "In", "P", "P", "P", "P", "P", "P", "In", "In", "In", "In", "In", "In", "P", "P", "P", "P", "P", "P", "In", "In", "In", "In", "In", "In", "P", "P", "P", "P", "P", "P", "P", "Si", "Si", "Si", "Si", "V", "V", "V", "V", "V", "V", "V", "V", "Si", "Si", "Si", "Si", "Si", "Si", "Si", "Si", "Si", "Si", "Si", "Si", "V", "V", "V", "V", "Si", "Si", "Si", "Si", "Si", "Si", "Si", "Si", "Si", "Si", "Si", "Si", "V", "V", "V", "V", "V", "V", "V", "V", "Si", "Si", "Si", "Si", "Si", "Si", "Si", "Si", "Si", "Si", "Si", "Si", "V", "V", "V", "V", "Si", "Si", "Si", "Si", "Si", "Si", "Si", "Si", "Si", "Si", "Si", "Si", "V", "V", "V", "V", "V", "V", "V", "V", "Si", "Si", "Si", "Si", "Si", "Si", "Si", "Si", "Si", "Si", "Si", "Si"], "cartesian_positions_angstrom": [[1.354, 6.333, -15.925], [-1.772, 9.474, -15.906], [-8.038, 15.727, -15.856], [-4.902, 12.605, -15.856], [-2.322, 7.284, -15.287], [-5.363, 7.497, -15.286], [-2.223, 4.356, -15.285], [-5.496, 10.412, -15.251], [0.748, 4.147, -15.247], [0.871, 1.224, -15.227], [-8.631, 13.542, -15.196], [-8.477, 10.625, -15.206], [-3.326, 11.02, -14.555], [-6.465, 14.176, -14.541], [-0.148, 7.883, -14.506], [2.856, 4.789, -14.498], [-3.74, 5.972, -13.96], [-0.836, 5.699, -13.908], [-6.838, 9.069, -13.871], [-0.657, 2.81, -13.877], [2.241, 2.547, -13.854], [-3.997, 8.794, -13.862], [-7.146, 11.951, -13.794], [-9.952, 12.217, -13.788], [-1.76, 9.434, -13.294], [-8.036, 15.768, -13.256], [-4.904, 12.607, -13.238], [1.337, 6.345, -12.931], [-2.4, 4.466, -12.645], [0.794, 4.071, -12.566], [-2.192, 7.249, -12.563], [-5.54, 7.418, -12.552], [-5.266, 10.421, -12.519], [0.645, 1.241, -12.451], [-8.487, 13.734, -12.268], [-8.536, 10.518, -12.263], [-6.422, 14.558, -10.555], [-10.379, 14.449, -10.431], [1.9, 6.243, -10.366], [-6.542, 10.417, -10.323], [-2.684, 6.299, -10.167], [-5.498, 6.412, -10.096], [2.14, 4.067, -8.966], [-6.307, 12.55, -8.948], [-10.462, 12.393, -8.918], [-2.053, 8.441, -8.845], [-2.024, 4.152, -8.856], [-6.31, 8.434, -8.779], [-4.246, 12.541, -7.379], [-8.375, 12.508, -7.416], [0.037, 8.33, -7.357], [-4.142, 8.45, -7.354], [4.162, 4.12, -7.402], [0.058, 4.124, -7.402], [-8.359, 10.451, -5.916], [-8.355, 14.575, -5.921], [-4.166, 6.294, -5.928], [-4.185, 10.497, -5.876], [0.009, 2.037, -5.93], [0.016, 6.221, -5.919], [-6.262, 6.262, -4.428], [-6.262, 10.436, -4.428], [2.087, 6.262, -4.428], [-2.087, 6.262, -4.428], [-6.262, 14.611, -4.428], [-10.436, 14.611, -4.428], [-6.262, 8.349, -2.952], [-6.262, 12.524, -2.952], [-2.087, 4.174, -2.952], [-2.087, 8.349, -2.952], [-10.436, 12.524, -2.952], [2.087, 4.174, -2.952], [0.0, 8.349, -1.476], [-4.174, 8.349, -1.476], [4.174, 4.174, -1.476], [0.0, 4.174, -1.476], [-4.174, 12.524, -1.476], [-8.349, 12.524, -1.476], [-4.174, 6.262, 0.0], [-4.174, 10.436, 0.0], [0.0, 2.087, 0.0], [0.0, 6.262, 0.0], [-8.349, 10.436, 0.0], [-8.349, 14.611, 0.0], [2.087, 6.262, 1.476], [-2.087, 6.262, 1.476], [-6.262, 14.611, 1.476], [-10.436, 14.611, 1.476], [-2.087, 10.436, 1.476], [-6.262, 10.436, 1.476], [-2.087, 4.174, 2.952], [-2.087, 8.349, 2.952], [-10.436, 12.524, 2.952], [2.087, 4.174, 2.952], [-6.262, 8.349, 2.952], [-6.262, 12.524, 2.952], [4.174, 4.174, 4.428], [0.0, 4.174, 4.428], [-4.174, 12.524, 4.428], [-8.349, 12.524, 4.428], [0.0, 8.349, 4.428], [-4.174, 8.349, 4.428], [-0.014, 2.071, 5.958], [0.098, 6.242, 5.918], [-8.387, 10.454, 5.91], [-8.375, 14.618, 5.929], [-4.141, 6.243, 5.922], [-4.24, 10.454, 5.844], [-6.291, 14.65, 7.395], [-10.451, 14.63, 7.433], [-2.163, 10.43, 7.255], [-6.283, 10.597, 7.342], [2.107, 6.149, 7.526], [-1.978, 6.176, 7.356], [-6.288, 8.431, 8.626], [-2.153, 8.331, 8.718], [-10.389, 12.535, 8.899], [-6.3, 12.61, 8.967], [-1.985, 4.106, 8.954], [2.035, 4.062, 9.118], [-4.22, 4.821, 9.923], [-4.275, 7.629, 9.926], [-8.239, 8.723, 10.168], [-12.428, 12.478, 10.492], [-8.383, 12.831, 10.56], [-0.127, 3.743, 10.729], [-7.936, 10.687, 12.124], [-6.804, 14.949, 12.198], [1.412, 1.647, 12.225], [2.599, 5.861, 12.274], [-3.659, 11.723, 12.38], [-0.315, 8.753, 12.412], [-4.84, 7.852, 12.412], [0.428, 5.176, 13.004], [-8.932, 14.524, 13.031], [-2.612, 8.26, 13.048], [-5.851, 11.366, 13.072], [4.254, 4.25, 13.534], [-9.558, 12.266, 13.537], [-5.159, 13.582, 13.645], [-0.123, 2.937, 13.652], [-2.003, 10.47, 13.692], [-6.467, 9.132, 13.7], [1.071, 7.334, 13.71], [-3.389, 6.134, 13.776], [-1.122, 6.706, 14.336], [-4.238, 9.807, 14.349], [2.07, 3.592, 14.327], [-7.382, 12.953, 14.364], [-1.701, 4.548, 14.902], [1.404, 1.416, 14.988], [2.67, 5.744, 15.0], [-6.738, 15.129, 14.979], [-8.008, 10.786, 15.016], [-3.619, 11.962, 15.09], [-0.473, 8.845, 15.093], [-4.874, 7.677, 15.117], [0.478, 5.138, 15.662], [-8.926, 14.523, 15.662], [-5.819, 11.382, 15.678], [-2.668, 8.27, 15.704], [1.101, 7.329, 16.33], [-2.068, 10.434, 16.393], [-5.212, 13.574, 16.34], [4.209, 4.183, 16.333], [-0.137, 2.963, 16.34], [-3.25, 6.076, 16.366], [-6.42, 9.213, 16.366], [-9.544, 12.348, 16.332], [-1.075, 6.696, 16.962], [-4.245, 9.828, 16.969], [-7.377, 12.962, 16.948], [2.038, 3.57, 16.938], [-1.703, 4.52, 17.687], [-4.847, 7.651, 17.698], [-7.992, 10.783, 17.671], [1.413, 1.39, 17.664], [-0.478, 8.869, 17.699], [-3.63, 12.004, 17.692], [-6.751, 15.141, 17.665], [2.654, 5.746, 17.674], [0.477, 5.129, 18.372], [-2.662, 8.259, 18.375], [-5.813, 11.398, 18.37], [-8.932, 14.531, 18.366], [-3.278, 6.092, 19.02], [-6.425, 9.229, 19.014], [-9.557, 12.363, 19.002], [-0.152, 2.965, 19.012], [1.096, 7.295, 19.014], [-2.045, 10.424, 19.027], [-5.184, 13.563, 19.009], [4.218, 4.173, 19.007], [-1.094, 6.691, 19.676], [-4.238, 9.829, 19.67], [-7.372, 12.966, 19.668], [2.033, 3.568, 19.674], [-0.495, 8.878, 20.327], [-3.638, 12.017, 20.324], [-6.767, 15.153, 20.327], [2.636, 5.753, 20.342], [-1.694, 4.506, 20.34], [-4.826, 7.642, 20.323], [-7.969, 10.78, 20.321], [1.427, 1.384, 20.338], [-2.661, 8.258, 20.972], [-5.802, 11.402, 20.966], [-8.932, 14.533, 20.976], [0.471, 5.127, 20.982], [-3.273, 6.077, 21.655], [-6.407, 9.217, 21.64], [-9.544, 12.348, 21.66], [-0.146, 2.948, 21.684], [-2.055, 10.441, 21.644], [-5.191, 13.582, 21.651], [4.207, 4.186, 21.68], [1.079, 7.308, 21.67], [-1.099, 6.684, 22.403], [-4.231, 9.833, 22.379], [-7.368, 12.965, 22.387], [2.031, 3.572, 22.417], [-4.839, 7.651, 22.965], [-7.969, 10.788, 22.977], [1.416, 1.4, 23.012], [-1.723, 4.516, 23.019], [-0.489, 8.864, 22.979], [-3.608, 12.007, 22.982], [-6.751, 15.136, 22.996], [2.643, 5.744, 23.024]]}, "structure_relaxed_in_r2scan": {"lattice_angstrom": [[4.174, 4.174, 0.0], [-12.523, 12.523, 0.0], [-4.051, 1.867, 39.576]], "species": ["V", "V", "V", "V", "Si", "Si", "Si", "Si", "Si", "Si", "Si", "Si", "Si", "Si", "Si", "Si", "V", "V", "V", "V", "V", "V", "V", "V", "Si", "Si", "Si", "Si", "P", "P", "P", "P", "P", "P", "P", "P", "In", "In", "In", "In", "In", "In", "P", "P", "P", "P", "P", "P", "In", "In", "In", "In", "In", "In", "P", "P", "P", "P", "P", "P", "In", "In", "In", "In", "In", "In", "P", "P", "P", "P", "P", "P", "In", "In", "In", "In", "In", "In", "P", "P", "P", "P", "P", "P", "In", "In", "In", "In", "In", "In", "P", "P", "P", "P", "P", "P", "In", "In", "In", "In", "In", "In", "P", "P", "P", "P", "P", "P", "In", "In", "In", "In", "In", "In", "P", "P", "P", "P", "P", "P", "In", "In", "In", "In", "In", "In", "P", "P", "P", "P", "P", "P", "P", "Si", "Si", "Si", "Si", "V", "V", "V", "V", "V", "V", "V", "V", "Si", "Si", "Si", "Si", "Si", "Si", "Si", "Si", "Si", "Si", "Si", "Si", "V", "V", "V", "V", "Si", "Si", "Si", "Si", "Si", "Si", "Si", "Si", "Si", "Si", "Si", "Si", "V", "V", "V", "V", "V", "V", "V", "V", "Si", "Si", "Si", "Si", "Si", "Si", "Si", "Si", "Si", "Si", "Si", "Si", "V", "V", "V", "V", "Si", "Si", "Si", "Si", "Si", "Si", "Si", "Si", "Si", "Si", "Si", "Si", "V", "V", "V", "V", "V", "V", "V", "V", "Si", "Si", "Si", "Si", "Si", "Si", "Si", "Si", "Si", "Si", "Si", "Si"], "cartesian_positions_angstrom": [[1.363, 6.383, -15.929], [-1.764, 9.518, -15.953], [-8.025, 15.782, -15.88], [-4.904, 12.647, -15.902], [-2.312, 7.324, -15.279], [-5.377, 7.546, -15.285], [-2.229, 4.409, -15.251], [-5.48, 10.446, -15.247], [0.762, 4.194, -15.215], [0.877, 1.282, -15.208], [-8.604, 13.586, -15.213], [-8.48, 10.664, -15.218], [-3.327, 11.061, -14.583], [-6.453, 14.216, -14.558], [-0.159, 7.936, -14.55], [2.874, 4.835, -14.536], [-3.757, 6.05, -13.959], [-0.811, 5.737, -13.879], [-6.838, 9.129, -13.86], [-0.672, 2.863, -13.861], [2.268, 2.584, -13.812], [-3.999, 8.812, -13.877], [-7.165, 11.976, -13.787], [-9.918, 12.289, -13.781], [-1.775, 9.487, -13.328], [-8.0, 15.83, -13.281], [-4.904, 12.61, -13.258], [1.338, 6.42, -12.878], [-2.472, 4.557, -12.616], [0.811, 4.122, -12.598], [-2.161, 7.313, -12.56], [-5.551, 7.451, -12.532], [-5.22, 10.432, -12.482], [0.584, 1.306, -12.429], [-8.426, 13.793, -12.262], [-8.567, 10.511, -12.237], [-6.404, 14.522, -10.517], [-10.359, 14.467, -10.461], [1.906, 6.221, -10.326], [-6.554, 10.39, -10.331], [-2.686, 6.279, -10.174], [-5.496, 6.38, -10.096], [2.134, 4.052, -8.944], [-6.332, 12.51, -8.924], [-10.464, 12.403, -8.942], [-2.064, 8.414, -8.842], [-2.01, 4.142, -8.841], [-6.326, 8.406, -8.782], [-4.254, 12.517, -7.377], [-8.397, 12.492, -7.407], [0.032, 8.323, -7.368], [-4.152, 8.433, -7.365], [4.177, 4.12, -7.405], [0.059, 4.113, -7.381], [-8.364, 10.432, -5.908], [-8.355, 14.572, -5.915], [-4.17, 6.285, -5.92], [-4.186, 10.476, -5.869], [0.009, 2.029, -5.912], [0.017, 6.221, -5.908], [-6.262, 6.262, -4.428], [-6.262, 10.436, -4.428], [2.087, 6.262, -4.428], [-2.087, 6.262, -4.428], [-6.262, 14.611, -4.428], [-10.436, 14.611, -4.428], [-6.262, 8.349, -2.952], [-6.262, 12.524, -2.952], [-2.087, 4.174, -2.952], [-2.087, 8.349, -2.952], [-10.436, 12.524, -2.952], [2.087, 4.174, -2.952], [0.0, 8.349, -1.476], [-4.174, 8.349, -1.476], [4.174, 4.174, -1.476], [0.0, 4.174, -1.476], [-4.174, 12.524, -1.476], [-8.349, 12.524, -1.476], [-4.174, 6.262, 0.0], [-4.174, 10.436, 0.0], [0.0, 2.087, 0.0], [0.0, 6.262, 0.0], [-8.349, 10.436, 0.0], [-8.349, 14.611, 0.0], [2.087, 6.262, 1.476], [-2.087, 6.262, 1.476], [-6.262, 14.611, 1.476], [-10.436, 14.611, 1.476], [-2.087, 10.436, 1.476], [-6.262, 10.436, 1.476], [-2.087, 4.174, 2.952], [-2.087, 8.349, 2.952], [-10.436, 12.524, 2.952], [2.087, 4.174, 2.952], [-6.262, 8.349, 2.952], [-6.262, 12.524, 2.952], [4.174, 4.174, 4.428], [0.0, 4.174, 4.428], [-4.174, 12.524, 4.428], [-8.349, 12.524, 4.428], [0.0, 8.349, 4.428], [-4.174, 8.349, 4.428], [-0.0, 2.073, 5.945], [0.102, 6.244, 5.915], [-8.356, 10.458, 5.897], [-8.338, 14.622, 5.912], [-4.111, 6.245, 5.913], [-4.211, 10.455, 5.837], [-6.252, 14.676, 7.388], [-10.418, 14.639, 7.401], [-2.127, 10.426, 7.254], [-6.251, 10.602, 7.336], [2.126, 6.161, 7.516], [-1.962, 6.176, 7.386], [-6.268, 8.435, 8.613], [-2.113, 8.343, 8.722], [-10.346, 12.569, 8.889], [-6.264, 12.635, 8.935], [-1.942, 4.092, 8.978], [2.103, 4.065, 9.068], [-4.18, 4.865, 9.932], [-4.244, 7.649, 9.908], [-8.214, 8.707, 10.164], [-12.392, 12.467, 10.458], [-8.323, 12.773, 10.534], [0.001, 3.825, 10.698], [-7.935, 10.705, 12.115], [-6.875, 14.906, 12.188], [1.343, 1.671, 12.214], [2.554, 5.781, 12.269], [-3.638, 11.682, 12.346], [-0.409, 8.679, 12.419], [-4.832, 7.879, 12.38], [0.394, 5.161, 13.026], [-8.969, 14.493, 13.078], [-2.672, 8.259, 13.123], [-5.823, 11.347, 13.095], [4.234, 4.247, 13.554], [-9.615, 12.251, 13.558], [-5.17, 13.602, 13.636], [-0.201, 2.923, 13.643], [-1.986, 10.472, 13.709], [-6.497, 9.123, 13.708], [1.052, 7.31, 13.739], [-3.416, 6.073, 13.751], [-1.154, 6.69, 14.382], [-4.249, 9.808, 14.407], [2.015, 3.58, 14.334], [-7.4, 12.936, 14.382], [-1.723, 4.544, 14.935], [1.365, 1.421, 15.007], [2.652, 5.705, 15.022], [-6.762, 15.099, 14.996], [-8.029, 10.789, 15.032], [-3.635, 11.953, 15.085], [-0.498, 8.816, 15.124], [-4.893, 7.683, 15.12], [0.456, 5.138, 15.717], [-8.959, 14.514, 15.68], [-5.835, 11.376, 15.725], [-2.691, 8.248, 15.76], [1.073, 7.331, 16.336], [-2.097, 10.438, 16.37], [-5.24, 13.574, 16.319], [4.179, 4.179, 16.313], [-0.157, 2.946, 16.328], [-3.263, 6.045, 16.362], [-6.438, 9.198, 16.35], [-9.566, 12.328, 16.308], [-1.098, 6.681, 16.983], [-4.266, 9.819, 16.984], [-7.403, 12.956, 16.949], [2.015, 3.556, 16.943], [-1.72, 4.508, 17.714], [-4.87, 7.644, 17.706], [-8.015, 10.779, 17.667], [1.388, 1.383, 17.666], [-0.496, 8.858, 17.713], [-3.646, 11.992, 17.699], [-6.773, 15.131, 17.668], [2.626, 5.74, 17.668], [0.459, 5.118, 18.415], [-2.682, 8.248, 18.399], [-5.835, 11.393, 18.392], [-8.956, 14.521, 18.382], [-3.307, 6.089, 19.05], [-6.457, 9.227, 19.034], [-9.589, 12.359, 19.014], [-0.178, 2.954, 19.037], [1.083, 7.285, 19.044], [-2.056, 10.409, 19.045], [-5.2, 13.555, 19.022], [4.199, 4.162, 19.016], [-1.11, 6.685, 19.696], [-4.258, 9.819, 19.682], [-7.394, 12.957, 19.684], [2.013, 3.558, 19.698], [-0.516, 8.879, 20.361], [-3.658, 12.011, 20.346], [-6.794, 15.152, 20.339], [2.611, 5.75, 20.364], [-1.71, 4.49, 20.369], [-4.849, 7.625, 20.349], [-7.99, 10.764, 20.339], [1.406, 1.365, 20.35], [-2.683, 8.251, 20.972], [-5.823, 11.39, 20.97], [-8.956, 14.522, 20.986], [0.451, 5.119, 21.006], [-3.289, 6.074, 21.7], [-6.428, 9.212, 21.676], [-9.567, 12.336, 21.689], [-0.163, 2.936, 21.716], [-2.072, 10.424, 21.683], [-5.219, 13.572, 21.678], [4.181, 4.181, 21.709], [1.061, 7.303, 21.715], [-1.114, 6.682, 22.444], [-4.249, 9.819, 22.414], [-7.392, 12.955, 22.408], [2.009, 3.561, 22.444], [-4.873, 7.646, 23.016], [-8.008, 10.784, 23.023], [1.382, 1.394, 23.068], [-1.749, 4.521, 23.08], [-0.494, 8.855, 23.034], [-3.62, 11.989, 23.026], [-6.77, 15.122, 23.045], [2.635, 5.73, 23.079]]}}, {"contact_face": "(10-10)", "contact_strains_percent": [-2.3, -6.7], "area_angstrom2": 104.6, "formula": "In48P55Si79V44", "electron_barrier_eV": 0.33, "hole_barrier_eV": 1.0, "interface_energy_J_per_m2": 1.57, "k_mesh": [4, 2, 1], "largest_force_eV_per_angstrom": 0.056, "relaxation_settled": true, "thickest_mixed_layer_angstrom": 0.0, "contact_atoms": 123, "contact_atoms_over_3.6_angstrom_from_the_semiconductors": 77, "structure_from_the_learned_potential": {"lattice_angstrom": [[-4.174, 4.174, 0.0], [-12.523, -12.523, 0.0], [-2.058, -5.166, 38.973]], "species": ["V", "V", "V", "V", "Si", "Si", "Si", "Si", "Si", "Si", "Si", "Si", "Si", "Si", "Si", "Si", "V", "V", "V", "V", "V", "V", "V", "V", "Si", "Si", "Si", "P", "Si", "P", "P", "P", "P", "P", "In", "In", "In", "In", "In", "In", "P", "P", "P", "P", "P", "P", "In", "In", "In", "In", "In", "In", "P", "P", "P", "P", "P", "P", "In", "In", "In", "In", "In", "In", "P", "P", "P", "P", "P", "P", "In", "In", "In", "In", "In", "In", "P", "P", "P", "P", "P", "P", "In", "In", "In", "In", "In", "In", "P", "P", "P", "P", "P", "P", "In", "In", "In", "In", "In", "In", "P", "P", "P", "P", "P", "P", "In", "In", "In", "In", "In", "In", "P", "P", "P", "P", "P", "P", "In", "In", "In", "In", "In", "In", "P", "P", "P", "P", "P", "P", "P", "Si", "Si", "Si", "V", "V", "V", "V", "V", "V", "V", "V", "Si", "Si", "Si", "Si", "Si", "Si", "Si", "Si", "Si", "Si", "Si", "Si", "V", "V", "V", "V", "Si", "Si", "Si", "Si", "Si", "Si", "Si", "Si", "Si", "Si", "Si", "Si", "V", "V", "V", "V", "V", "V", "V", "V", "Si", "Si", "Si", "Si", "Si", "Si", "Si", "Si", "Si", "Si", "Si", "Si", "V", "V", "V", "V", "Si", "Si", "Si", "Si", "Si", "Si", "Si", "Si", "Si", "Si", "Si", "Si", "V", "V", "V", "V", "V", "V", "V", "V", "Si", "Si", "Si", "Si", "Si", "Si", "Si", "Si", "Si", "Si", "Si", "Si"], "cartesian_positions_angstrom": [[-6.228, -0.109, -15.449], [-9.346, -3.229, -15.412], [-12.503, -6.369, -15.385], [-3.127, 3.015, -15.422], [-1.155, -0.581, -14.841], [-7.136, -3.813, -14.807], [-4.034, -0.686, -14.819], [-4.241, -3.715, -14.796], [-10.295, -6.936, -14.687], [-10.533, -9.975, -14.679], [-13.48, -10.056, -14.679], [-7.343, -6.849, -14.661], [-4.683, 1.474, -14.109], [-7.772, -1.703, -14.026], [-10.93, -4.838, -13.929], [-14.092, -7.906, -13.914], [-12.185, -11.548, -13.465], [-8.662, -5.364, -13.449], [-11.865, -8.481, -13.43], [-8.978, -8.422, -13.423], [-2.505, 0.764, -13.452], [-5.774, -5.169, -13.437], [-2.72, -2.063, -13.423], [-5.523, -2.28, -13.406], [-6.221, -0.075, -12.851], [-9.469, -3.225, -12.754], [-3.077, 2.99, -12.746], [-12.513, -6.36, -12.521], [-7.22, -3.654, -12.242], [-1.077, -0.641, -12.206], [-4.068, -0.564, -12.047], [-4.216, -3.828, -12.046], [-12.008, -10.011, -11.668], [-8.919, -6.896, -11.663], [-6.645, -6.3, -10.604], [-14.247, -10.371, -10.483], [-5.962, -2.229, -10.354], [-2.388, -1.956, -10.31], [-14.141, -6.221, -10.221], [-10.927, -6.343, -10.212], [-6.253, -0.015, -8.981], [-10.467, -4.135, -8.946], [-14.568, -8.376, -8.87], [-6.259, -4.323, -8.893], [-2.097, 0.138, -8.855], [-10.435, -8.368, -8.694], [-12.547, -8.409, -7.302], [-8.299, -8.286, -7.339], [-8.383, -4.176, -7.454], [-4.16, -4.235, -7.414], [-4.198, 0.049, -7.396], [0.024, -0.002, -7.426], [-12.519, -6.253, -5.905], [-8.342, -6.206, -5.888], [-8.34, -2.117, -5.92], [-4.175, -2.097, -5.965], [-4.185, 2.107, -5.908], [-12.528, -10.496, -5.869], [-10.436, -10.436, -4.428], [-10.436, -6.262, -4.428], [-10.436, -2.087, -4.428], [-6.262, -2.087, -4.428], [-2.087, -2.087, -4.428], [-14.611, -10.436, -4.428], [-10.436, -8.349, -2.952], [-10.436, -4.174, -2.952], [-6.262, -4.174, -2.952], [-6.262, 0.0, -2.952], [-2.087, 0.0, -2.952], [-14.611, -8.349, -2.952], [-12.524, -8.349, -1.476], [-8.349, -8.349, -1.476], [-8.349, -4.174, -1.476], [-4.174, -4.174, -1.476], [-4.174, 0.0, -1.476], [-12.524, -12.524, -1.476], [-12.524, -6.262, 0.0], [-8.349, -6.262, 0.0], [-8.349, -2.087, 0.0], [-4.174, -2.087, 0.0], [-4.174, 2.087, 0.0], [-12.524, -10.436, 0.0], [-14.611, -6.262, 1.476], [-10.436, -6.262, 1.476], [-6.262, -6.262, 1.476], [-6.262, -2.087, 1.476], [-2.087, -2.087, 1.476], [-2.087, 2.087, 1.476], [-10.436, -8.349, 2.952], [-10.436, -4.174, 2.952], [-6.262, -4.174, 2.952], [-6.262, 0.0, 2.952], [-2.087, 0.0, 2.952], [-14.611, -8.349, 2.952], [-12.524, -8.349, 4.428], [-8.349, -8.349, 4.428], [-8.349, -4.174, 4.428], [-4.174, -4.174, 4.428], [-4.174, 0.0, 4.428], [-12.524, -12.524, 4.428], [-12.541, -6.265, 5.928], [-8.384, -6.284, 5.887], [-8.424, -2.088, 5.885], [-4.117, -2.083, 5.9], [-4.122, 2.108, 5.945], [-12.529, -10.434, 5.934], [-10.451, -10.449, 7.423], [-10.44, -6.342, 7.388], [-6.343, -6.312, 7.387], [-6.277, -2.153, 7.22], [-2.032, -1.97, 7.407], [-14.578, -10.326, 7.476], [-6.258, -0.05, 8.631], [-6.44, -4.167, 8.784], [-10.406, -4.248, 8.83], [-10.528, -8.38, 8.958], [-14.516, -8.273, 9.02], [-2.007, 0.116, 9.009], [-8.413, -0.117, 9.999], [-12.533, -4.588, 10.191], [-4.273, -0.136, 10.22], [-8.437, -3.995, 10.458], [-12.421, -12.222, 10.606], [-12.463, -8.513, 10.767], [-3.62, -2.313, 11.403], [-8.722, -1.847, 11.777], [-11.98, -6.254, 12.186], [-15.114, -9.454, 12.313], [-11.063, -10.382, 12.349], [-7.817, -7.464, 12.318], [-5.623, 0.161, 12.449], [-8.36, -5.283, 12.791], [-1.99, 0.862, 12.982], [-5.183, -2.174, 12.947], [-13.69, -7.734, 13.483], [-4.155, 1.606, 13.624], [-12.3, -12.145, 13.597], [-6.149, -5.983, 13.538], [-9.238, -9.113, 13.602], [-7.274, -1.428, 13.586], [-10.581, -4.707, 13.604], [-2.942, -2.765, 13.677], [-12.84, -9.849, 14.054], [-9.973, -6.944, 14.064], [-6.742, -3.728, 14.112], [-3.582, -0.571, 14.304], [-1.399, -1.172, 14.829], [-8.889, -3.109, 14.795], [-4.585, -4.31, 14.812], [-15.06, -9.344, 14.93], [-12.035, -6.268, 14.923], [-10.832, -10.593, 14.96], [-7.781, -7.484, 14.93], [-5.717, 0.076, 15.018], [-8.307, -5.278, 15.518], [-2.01, 0.99, 15.615], [-5.151, -2.137, 15.579], [-11.425, -8.415, 15.641], [-6.109, -5.9, 16.178], [-9.244, -9.036, 16.254], [-12.356, -12.163, 16.255], [-2.97, -2.725, 16.265], [-10.49, -4.675, 16.207], [-13.592, -7.8, 16.277], [-4.189, 1.636, 16.259], [-7.366, -1.53, 16.204], [-9.858, -6.845, 16.824], [-12.979, -9.984, 16.85], [-3.587, -0.553, 16.886], [-6.732, -3.715, 16.794], [-7.682, -7.458, 17.565], [-10.807, -10.595, 17.598], [-1.41, -1.187, 17.607], [-4.558, -4.319, 17.554], [-12.031, -6.234, 17.589], [-15.154, -9.357, 17.608], [-5.771, 0.048, 17.598], [-8.908, -3.097, 17.541], [-8.291, -5.273, 18.232], [-11.419, -8.412, 18.278], [-2.02, 0.991, 18.299], [-5.165, -2.142, 18.256], [-10.454, -4.659, 18.881], [-13.583, -7.79, 18.931], [-4.19, 1.616, 18.932], [-7.329, -1.516, 18.882], [-9.255, -9.032, 18.916], [-12.382, -12.159, 18.934], [-2.998, -2.756, 18.919], [-6.127, -5.892, 18.87], [-9.854, -6.842, 19.556], [-12.984, -9.974, 19.593], [-3.598, -0.573, 19.587], [-6.73, -3.707, 19.54], [-7.664, -7.442, 20.2], [-10.797, -10.578, 20.25], [-1.409, -1.175, 20.25], [-4.545, -4.305, 20.2], [-12.036, -6.246, 20.225], [-15.169, -9.371, 20.26], [-5.786, 0.028, 20.237], [-8.916, -3.108, 20.188], [-11.416, -8.412, 20.884], [-2.031, 0.986, 20.909], [-5.166, -2.138, 20.863], [-8.29, -5.276, 20.837], [-9.232, -9.018, 21.552], [-12.372, -12.145, 21.59], [-2.993, -2.746, 21.559], [-6.111, -5.883, 21.52], [-13.593, -7.8, 21.574], [-4.215, 1.598, 21.587], [-7.354, -1.532, 21.529], [-10.468, -4.67, 21.53], [-9.843, -6.84, 22.282], [-12.978, -9.97, 22.34], [-3.609, -0.577, 22.333], [-6.733, -3.708, 22.258], [-12.02, -6.234, 22.878], [-15.167, -9.348, 22.931], [-5.795, 0.061, 22.92], [-8.914, -3.109, 22.839], [-10.792, -10.604, 22.933], [-1.421, -1.195, 22.927], [-4.557, -4.306, 22.854], [-7.66, -7.446, 22.856]]}, "structure_relaxed_in_r2scan": {"lattice_angstrom": [[-4.174, 4.174, 0.0], [-12.523, -12.523, 0.0], [-2.066, -5.142, 39.011]], "species": ["V", "V", "V", "V", "Si", "Si", "Si", "Si", "Si", "Si", "Si", "Si", "Si", "Si", "Si", "Si", "V", "V", "V", "V", "V", "V", "V", "V", "Si", "Si", "Si", "P", "Si", "P", "P", "P", "P", "P", "In", "In", "In", "In", "In", "In", "P", "P", "P", "P", "P", "P", "In", "In", "In", "In", "In", "In", "P", "P", "P", "P", "P", "P", "In", "In", "In", "In", "In", "In", "P", "P", "P", "P", "P", "P", "In", "In", "In", "In", "In", "In", "P", "P", "P", "P", "P", "P", "In", "In", "In", "In", "In", "In", "P", "P", "P", "P", "P", "P", "In", "In", "In", "In", "In", "In", "P", "P", "P", "P", "P", "P", "In", "In", "In", "In", "In", "In", "P", "P", "P", "P", "P", "P", "In", "In", "In", "In", "In", "In", "P", "P", "P", "P", "P", "P", "P", "Si", "Si", "Si", "V", "V", "V", "V", "V", "V", "V", "V", "Si", "Si", "Si", "Si", "Si", "Si", "Si", "Si", "Si", "Si", "Si", "Si", "V", "V", "V", "V", "Si", "Si", "Si", "Si", "Si", "Si", "Si", "Si", "Si", "Si", "Si", "Si", "V", "V", "V", "V", "V", "V", "V", "V", "Si", "Si", "Si", "Si", "Si", "Si", "Si", "Si", "Si", "Si", "Si", "Si", "V", "V", "V", "V", "Si", "Si", "Si", "Si", "Si", "Si", "Si", "Si", "Si", "Si", "Si", "Si", "V", "V", "V", "V", "V", "V", "V", "V", "Si", "Si", "Si", "Si", "Si", "Si", "Si", "Si", "Si", "Si", "Si", "Si"], "cartesian_positions_angstrom": [[-6.222, -0.125, -15.477], [-9.339, -3.262, -15.451], [-12.492, -6.385, -15.48], [-3.107, 3.019, -15.461], [-1.133, -0.606, -14.841], [-7.135, -3.823, -14.8], [-4.028, -0.687, -14.803], [-4.234, -3.729, -14.771], [-10.294, -6.964, -14.672], [-10.511, -9.975, -14.661], [-13.458, -10.081, -14.682], [-7.343, -6.853, -14.673], [-4.66, 1.456, -14.109], [-7.772, -1.708, -14.081], [-10.948, -4.853, -14.066], [-14.05, -7.919, -14.046], [-12.141, -11.546, -13.446], [-8.684, -5.409, -13.421], [-11.844, -8.47, -13.368], [-8.967, -8.455, -13.37], [-2.463, 0.733, -13.428], [-5.785, -5.185, -13.42], [-2.701, -2.066, -13.406], [-5.528, -2.301, -13.356], [-6.229, -0.088, -12.883], [-9.474, -3.256, -12.8], [-3.061, 2.978, -12.79], [-12.507, -6.359, -12.192], [-7.232, -3.693, -12.224], [-1.032, -0.666, -12.157], [-4.035, -0.583, -12.027], [-4.245, -3.863, -12.028], [-12.157, -9.989, -11.64], [-8.761, -6.952, -11.614], [-6.508, -6.188, -10.609], [-14.376, -10.445, -10.468], [-6.052, -2.13, -10.369], [-2.309, -2.039, -10.32], [-14.271, -6.234, -10.254], [-10.772, -6.304, -10.235], [-6.257, -0.006, -8.914], [-10.437, -4.097, -8.965], [-14.6, -8.386, -8.886], [-6.253, -4.236, -8.879], [-2.119, 0.071, -8.843], [-10.439, -8.362, -8.726], [-12.556, -8.397, -7.33], [-8.296, -8.284, -7.372], [-8.374, -4.17, -7.442], [-4.172, -4.219, -7.386], [-4.19, 0.045, -7.362], [0.005, 0.006, -7.417], [-12.519, -6.247, -5.916], [-8.34, -6.215, -5.895], [-8.345, -2.112, -5.908], [-4.176, -2.092, -5.935], [-4.183, 2.116, -5.898], [-12.532, -10.476, -5.878], [-10.436, -10.436, -4.428], [-10.436, -6.262, -4.428], [-10.436, -2.087, -4.428], [-6.262, -2.087, -4.428], [-2.087, -2.087, -4.428], [-14.611, -10.436, -4.428], [-10.436, -8.349, -2.952], [-10.436, -4.174, -2.952], [-6.262, -4.174, -2.952], [-6.262, 0.0, -2.952], [-2.087, 0.0, -2.952], [-14.611, -8.349, -2.952], [-12.524, -8.349, -1.476], [-8.349, -8.349, -1.476], [-8.349, -4.174, -1.476], [-4.174, -4.174, -1.476], [-4.174, 0.0, -1.476], [-12.524, -12.524, -1.476], [-12.524, -6.262, 0.0], [-8.349, -6.262, 0.0], [-8.349, -2.087, 0.0], [-4.174, -2.087, 0.0], [-4.174, 2.087, 0.0], [-12.524, -10.436, 0.0], [-14.611, -6.262, 1.476], [-10.436, -6.262, 1.476], [-6.262, -6.262, 1.476], [-6.262, -2.087, 1.476], [-2.087, -2.087, 1.476], [-2.087, 2.087, 1.476], [-10.436, -8.349, 2.952], [-10.436, -4.174, 2.952], [-6.262, -4.174, 2.952], [-6.262, 0.0, 2.952], [-2.087, 0.0, 2.952], [-14.611, -8.349, 2.952], [-12.524, -8.349, 4.428], [-8.349, -8.349, 4.428], [-8.349, -4.174, 4.428], [-4.174, -4.174, 4.428], [-4.174, 0.0, 4.428], [-12.524, -12.524, 4.428], [-12.535, -6.264, 5.913], [-8.376, -6.284, 5.878], [-8.426, -2.092, 5.871], [-4.119, -2.089, 5.889], [-4.118, 2.102, 5.932], [-12.522, -10.436, 5.92], [-10.44, -10.454, 7.409], [-10.435, -6.356, 7.369], [-6.331, -6.313, 7.381], [-6.283, -2.178, 7.213], [-2.032, -1.994, 7.394], [-14.568, -10.355, 7.461], [-6.274, -0.074, 8.601], [-6.443, -4.186, 8.794], [-10.396, -4.258, 8.8], [-10.542, -8.394, 8.934], [-14.518, -8.29, 8.989], [-2.005, 0.091, 8.99], [-8.407, -0.126, 9.987], [-12.525, -4.532, 10.148], [-4.286, -0.156, 10.178], [-8.453, -4.026, 10.469], [-12.412, -12.248, 10.569], [-12.49, -8.443, 10.733], [-3.595, -2.315, 11.358], [-8.672, -1.86, 11.769], [-12.003, -6.211, 12.137], [-15.047, -9.492, 12.289], [-11.145, -10.384, 12.288], [-7.814, -7.443, 12.29], [-5.555, 0.178, 12.43], [-8.366, -5.301, 12.831], [-1.984, 0.836, 12.985], [-5.136, -2.099, 12.938], [-13.71, -7.705, 13.471], [-4.128, 1.634, 13.687], [-12.274, -12.178, 13.564], [-6.136, -5.97, 13.538], [-9.242, -9.103, 13.584], [-7.256, -1.411, 13.601], [-10.582, -4.661, 13.581], [-2.901, -2.776, 13.657], [-12.903, -9.899, 14.146], [-9.948, -6.911, 14.133], [-6.725, -3.705, 14.133], [-3.584, -0.577, 14.32], [-1.41, -1.15, 14.859], [-8.866, -3.093, 14.824], [-4.589, -4.296, 14.82], [-15.058, -9.324, 14.969], [-12.027, -6.251, 14.903], [-10.831, -10.584, 14.95], [-7.778, -7.483, 14.948], [-5.69, 0.095, 15.052], [-8.289, -5.275, 15.55], [-2.022, 1.011, 15.656], [-5.157, -2.123, 15.595], [-11.427, -8.41, 15.642], [-6.086, -5.874, 16.173], [-9.23, -9.018, 16.24], [-12.352, -12.132, 16.255], [-2.964, -2.71, 16.269], [-10.486, -4.668, 16.191], [-13.603, -7.784, 16.272], [-4.208, 1.643, 16.27], [-7.386, -1.528, 16.192], [-9.857, -6.835, 16.818], [-12.985, -9.959, 16.853], [-3.582, -0.542, 16.892], [-6.724, -3.702, 16.808], [-7.675, -7.446, 17.564], [-10.804, -10.564, 17.596], [-1.406, -1.161, 17.623], [-4.555, -4.309, 17.574], [-12.03, -6.226, 17.595], [-15.166, -9.346, 17.607], [-5.771, 0.05, 17.606], [-8.904, -3.091, 17.548], [-8.288, -5.266, 18.268], [-11.421, -8.398, 18.324], [-2.022, 1.011, 18.333], [-5.162, -2.133, 18.299], [-10.454, -4.646, 18.904], [-13.586, -7.77, 18.942], [-4.189, 1.633, 18.955], [-7.328, -1.506, 18.91], [-9.252, -9.025, 18.933], [-12.384, -12.144, 18.95], [-2.997, -2.756, 18.944], [-6.125, -5.891, 18.898], [-9.852, -6.83, 19.578], [-12.982, -9.957, 19.626], [-3.598, -0.565, 19.604], [-6.727, -3.699, 19.566], [-7.655, -7.425, 20.226], [-10.785, -10.557, 20.264], [-1.402, -1.165, 20.271], [-4.533, -4.296, 20.235], [-12.043, -6.235, 20.25], [-15.178, -9.354, 20.273], [-5.795, 0.031, 20.258], [-8.922, -3.106, 20.221], [-11.416, -8.398, 20.896], [-2.031, 1.0, 20.897], [-5.162, -2.13, 20.878], [-8.289, -5.267, 20.86], [-9.228, -9.006, 21.594], [-12.381, -12.137, 21.622], [-2.984, -2.74, 21.594], [-6.105, -5.872, 21.557], [-13.595, -7.782, 21.605], [-4.201, 1.615, 21.622], [-7.35, -1.527, 21.58], [-10.47, -4.657, 21.571], [-9.842, -6.828, 22.313], [-12.98, -9.954, 22.344], [-3.604, -0.573, 22.343], [-6.733, -3.704, 22.302], [-12.013, -6.214, 22.944], [-15.158, -9.32, 22.982], [-5.766, 0.092, 22.975], [-8.91, -3.088, 22.906], [-10.814, -10.616, 22.983], [-1.427, -1.205, 22.98], [-4.555, -4.306, 22.92], [-7.671, -7.447, 22.913]]}}], "notes_on_the_results": {"notes": ["in cells 1 and 2 the two interfaces together are rich in the semiconductor's anions, as the search could choose among a face's endings and add atoms; a real contact with fewer to draw on could have another barrier", "the search could add or remove atoms at the chemical potentials given, as if from a reservoir, and the interface energy includes what that gained; had the two crystals been their only source, with pure elements left over, the same cells would give 1.98 J/m², or less if those elements reacted in turn"]}, "run_times": ["structure search with the learned potential PET-MAD, 2 runs (226 to 229 atoms): 1,776 to 2,463 s each on 16 vCPUs (AMD EPYC).", "r²SCAN relaxation in our DFT code, 2 runs (226 to 229 atoms): 477 to 820 s each on 16 vCPUs (AMD EPYC).", "r²SCAN single point in our DFT code (229 atoms): 420 s on 60 vCPUs (Intel Xeon).", "r²SCAN single point in our DFT code (226 atoms): 153 s on 60 vCPUs (Intel Xeon)."]}